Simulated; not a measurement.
{"formula": "CoRhTiSe4", "space_group": "Cm", "property": "lattice thermal conductivity", "of": {"temperature_K": 600}, "method": {"name": "the phonons' Boltzmann equation by relaxation times, with three-phonon and isotope scattering but none by spins, and wave-like tunnelling between branches, on forces from r²SCAN", "program": "The DFT code and phono3py 4.13, with our own scripts for the force constants", "known_error": "In our tests near 300 K, some in PBEsol, crystals that were too anharmonic for this method or had imaginary modes came out at 0.3 to 4 times the measured value."}, "notes": ["Co and Rh are ordered here on sites with like surroundings, over which a real sample may mix them at random. The conductivity is the ordered model's. Scattering by disorder is left out, so the disordered alloy's may be several times lower, above all where it mixes unlike masses.", "The forces are those of the antiferromagnetic state that was calculated, at 0 K. Heat that the spins carry is left out, and so is their scattering of phonons. That scattering would lower the lattice's part, above all where the spins are disordered. In our test at 300 K, MnF₂, MnO and MnTe, and NiO and Fe₂O₃ with a U, came out at 0.7 to 1.4 times their measured conductivities, but Cr₂O₃ at 3.4 times.", "An element's sites are numbered in the order in which the structure lists them.", "Wavevectors q are in the reciprocal axes of the conventional cell.", "The remaining notes are on the crystal's structure and ground state.", "r²SCAN's large moments can open a gap in a chalcogenide or pnictide of Fe, Co or Ni that is really a metal, as FeSe is, though a real gap may also be over twice as wide.", "r²SCAN can choose the wrong magnetic order, or give one to a crystal that really has none.", "r²SCAN puts the magnetic metals Cr, Fe and Co too low in energy beside many of their compounds, so this crystal's energy above the hull may be too high."], "caution": "Some of these results are doubtful; see the notes after them.", "structure": {"cell": {"a": 13.303, "b": 3.647, "c": 6.089, "beta": 117.6}, "sites": [["Co", "2a", 0, 0, 0], ["Rh", "2a", 0.2838, 0, 0.2926], ["Ti", "2a", 0.7711, 0, 0.6916], ["Se", "2a", 0.1369, 0, 0.4398], ["Se", "2a", 0.3861, 0, 0.0287], ["Se", "2a", 0.667, 0, 0.9903], ["Se", "2a", 0.9167, 0, 0.5502]], "relaxed_in": "r²SCAN", "starting_structure": "a calculated one from the Open Quantum Materials Database"}, "values": {"conductivity_W_per_m_K": null}, "ground_state": {"method": "r²SCAN", "program": "dft", "energy_above_hull_meV_per_atom": 12, "magnetic_order": "antiferromagnetic", "kind_of_order_is_decided_in_this_method": false}, "notes_on_the_results": {"notes": ["The conductivity isn't settled, since the fitted force constants give imaginary phonons, among them one of 10i cm⁻¹ at q = (1/2, 0, −1/12) (in the Brillouin zone of Cm), moving the atoms mostly along b, with 59% of its kinetic energy on Se (17% on Se3 and 16% on Se2), 19% on Rh and 14% on Co, which may be the fit's error or a real instability.", "With the imaginary modes simply left out, phono3py gives 2.3 W/(m K) at 600 K, as a mean over directions, with principal values from 1.2 to 3.0. That is by relaxation times and tunnelling, and without four-phonon scattering. It may be far off, and counts as no value. In our test in DFT, five real crystals with modes of up to 110i cm⁻¹ came out at 0.3 to 1.9 times their measured conductivities.", "Its harmonic spectrum, by frozen waves, leaves it unsettled whether any mode is imaginary. The lowest came out at 6i cm⁻¹ at q = (2/3, 0, −1/6)."]}, "run_times": {"this_property": ["Drawing of randomly displaced supercells: 2 s on 4 vCPUs (AMD EPYC).", "r²SCAN single point, 104 runs (spin-polarised): from 50 s (42 atoms, 18 k-points) to 4.2 min (70 atoms, 24 k-points) on 16 vCPUs (AMD EPYC), summing to 3.8 h.", "phono3py, harmonic phonons, after a fit of force constants to given forces (7 atoms, 1,530 q-points): 62 s on 16 vCPUs (AMD EPYC).", "phono3py, phonon Boltzmann transport by relaxation times with three-phonon scattering, after a fit of force constants to given forces (7 atoms, 1,530 q-points): 4.4 min on 16 vCPUs (AMD EPYC).", "Together these used 63 vCPU-hours."]}}